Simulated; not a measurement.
{"material": "R-3m PtCoO₂(01-12) on Pnma MoGe₂(001)", "family": "joints between two conductors", "design": {"substrate": "MoGe2", "film": "PtCoO2", "fit": 1}, "method": "One abrupt interface between two stoichiometric slabs in vacuum, at 0 K, with the film strained to the substrate. Indices are on the axes of each space group's standard setting. Each crystal was relaxed beforehand in r²SCAN+rVV10 in VASP. The learned potential PET-MAD ranked its faces and endings, and with D3 chose the arrangement, and but for magnetic metals and some other magnets set the film's thinning and inner displacements and each slab's far face, which DFT holds as they are. r²SCAN+rVV10 in our DFT code (PAW, 480 eV, dipole correction) relaxed up to 6 Å on each side of the interface, and the same atoms of each slab alone, for up to three pairs of endings. The values are those of the pair with the highest work of separation less the cost of its two cuts, which is the potential's less what the bare slabs gain in DFT.", "check_against_measurements": {"summary": "The works were compared with published values for 30 pairs. The 6 pairs of solid elements, whose values rest on estimated surface energies, were 0.27 J/m² off (root mean square), but the 24 of a metal on a carbide, nitride or boride, mostly measured as liquid drops and then raised by 28% (the median by which the solid metals' calculated surface energies exceed their liquids' measured surface tensions), were 1.3 J/m² too high on average, and their differences hardly beat predicting none (1.15 against 1.26 J/m²). The work functions of 41 faces, nearly all of elements, were 0.31 eV off, and 0.11 eV too low on average. Works between other compounds, and the distance, are unchecked. About a fifth of the library was added after this comparison: most of its magnets, ordered alloys and semimetals, every crystal of over 24 atoms, and those with Pr, Nd or a noble gas.", "properties": {"work of separation": {"bar": "missed, with an error in a change of 1.18 J/m², against a bar of 0.45 and 1.44 for predicting no change", "least_change_taken_as_resolved": "1.45 J/m²"}, "contact potential": {"bar": "missed, with an error in a change of 0.41 eV, against a bar of 0.30 and 0.82 for predicting no change", "least_change_taken_as_resolved": "0.45 eV"}}}, "warnings": ["Nothing tests how far the two crystals would react in time, or whether this interface could be grown. Other faces, endings or oxygen contents can give very different values."], "substrate": {"formula": "MoGe2", "space_group": "Pnma", "lattice_lengths_A": [6.334, 3.451, 8.56], "face": "(001)", "cells_in_the_ending": 1, "outer_planes_before_relaxing": "Ge, Mo at 0.3 Å, Mo at 1.7 Å, Ge at 2.0 Å", "on_the_relaxed_bare_face": "each element's outermost atom lies at a depth of 0.0 Å for Ge and 0.3 Å for Mo", "bare_work_function_eV": 4.28}, "film": {"formula": "PtCoO2", "space_group": "R-3m", "lattice_lengths_A": [2.815, 2.815, 17.819], "face": "(01-12)", "cells_in_the_ending": 1, "outer_planes_before_relaxing": "O, PtCo at 0.5 Å, O at 1.1 Å, O at 2.4 Å", "on_the_relaxed_bare_face": "each element's outermost atom lies at a depth of 0.0 Å for O, 0.5 Å for Co and 0.5 Å for Pt", "note": "The lattice lengths are the unstrained crystal's, and the bare levels the strained film's.", "bare_work_function_eV": 4.94}, "fit": "5 cells of PtCoO₂(01-12) on 4 of MoGe₂(001), with [01-1-1] along [100], in 87.4 Å² and 172 atoms; the film is strained by +2.9% and −1.9% in the plane and −0.3% along its normal", "values": {"work_of_separation_J_per_m2": 3.0, "shortest_distance_across_A": 2.02, "contact_potential_eV": 0.66}, "standard_errors": {}, "definitions": {"work_of_separation_J_per_m2": "The energy to part the interface into two relaxed slabs, with the film still strained.", "shortest_distance_across_A": "The shortest distance between an atom of the substrate and one of the film.", "contact_potential_eV": "The film's work function less the substrate's, on the bare faces that join."}, "search": ["the learned potential PET-MAD, with D3's dispersion, relaxed 32 placings of 2 pairs of endings, and has a work of separation of 3.06 J/m² for this one", "MoGe₂ ends, before relaxing and in one cell of its face, in Ge, Mo at 0.3 Å, Mo at 1.7 Å, Ge at 2.0 Å", "PtCoO₂ ends, before relaxing and in one cell of its face, in O, PtCo at 0.5 Å, O at 1.1 Å, O at 2.4 Å"], "other_endings": ["in the same DFT with MoGe₂ ending in Ge, Ge at 0.7 Å, Ge at 1.5 Å, Mo at 1.8 Å, which ranks 0.75 J/m² behind: contact potential −0.38 eV and work of separation 2.15 J/m², with a bare work function of 5.32 eV for MoGe₂ and Pt–Ge nearest across (its joined cell's furthest atom, of Ge, moved 0.44 Å)"], "bonding": "shortest distance across 2.02 Å (O–Mo, the film's atom first); contacts within 1.17 times their covalent radii and 0.7 Å of both atoms' shortest: O–Mo 6.9 per nm² at 2.02–2.35 Å, Co–Mo 4.6 per nm² at 2.36–2.57 Å, Pt–Ge 5.7 per nm² at 2.49–2.66 Å, Co–Ge 3.4 per nm² at 2.62–2.66 Å", "structure": {"cell_A": [[0.0, 6.334, 0.0], [-13.805, 0.0, 0.0], [0.0, 0.0, 38.4]], "symbols": "Ge Ge Ge Mo Mo Ge Ge Ge Ge Mo Mo Ge Ge Ge Ge Mo Mo Ge Ge Ge Ge Mo Mo Ge Ge Ge Ge Mo Mo Ge Ge Ge Ge Mo Mo Ge Ge Ge Ge Mo Mo Ge Ge Ge Ge Mo Mo Ge Ge Ge Ge Mo Mo Ge Ge Ge Ge Mo Mo Ge Ge Ge Ge Mo Mo Ge Ge Ge Ge Mo Mo Ge O Co Pt O O Co Pt O O Co Pt O O Co Pt O O Co Pt O O Co Pt O O Co Pt O O Co Pt O O Co Pt O O Co Pt O O Co Pt O O Co Pt O O Co Pt O O Co Pt O O Co Pt O O Co Pt O O Co Pt O O Co Pt O O Co Pt O O Co Pt O O Co Pt O O Co Pt O O Co Pt O O Co Pt O O Co Pt O", "substrate_atoms": 72, "positions_from_the_learned_potential_A": [[-9.48, 5.47, 7.26], [-7.76, 0.85, 8.01], [-9.49, 2.87, 9.05], [-7.76, 4.8, 9.27], [-7.76, 1.59, 10.56], [-9.49, 5.93, 10.89], [-7.76, 4.04, 11.71], [-9.49, 2.31, 12.4], [-7.77, 0.4, 13.19], [-9.49, 4.75, 13.53], [-9.49, 1.58, 14.85], [-7.76, 3.57, 15.21], [-9.49, 5.46, 15.99], [-7.77, 0.85, 16.65], [-9.49, 2.78, 17.48], [-7.76, 4.75, 17.81], [-7.93, 1.46, 19.06], [-9.49, 5.71, 19.44], [-6.03, 5.47, 7.26], [-4.31, 0.85, 8.01], [-6.04, 2.87, 9.05], [-4.31, 4.8, 9.27], [-4.31, 1.59, 10.56], [-6.04, 5.93, 10.89], [-4.31, 4.04, 11.71], [-6.04, 2.31, 12.4], [-4.31, 0.4, 13.19], [-6.04, 4.75, 13.53], [-6.04, 1.59, 14.87], [-4.32, 3.58, 15.21], [-6.04, 5.47, 15.99], [-4.33, 0.89, 16.68], [-6.08, 2.76, 17.62], [-4.34, 4.79, 17.82], [-4.22, 1.7, 19.11], [-6.07, 5.99, 19.36], [-2.58, 5.47, 7.26], [-0.85, 0.85, 8.01], [-2.59, 2.87, 9.05], [-0.86, 4.8, 9.27], [-0.86, 1.59, 10.56], [-2.59, 5.93, 10.89], [-0.86, 4.04, 11.71], [-2.59, 2.31, 12.4], [-0.86, 0.4, 13.19], [-2.59, 4.75, 13.53], [-2.59, 1.59, 14.87], [-0.86, 3.58, 15.21], [-2.59, 5.49, 16.0], [-0.85, 0.89, 16.68], [-2.59, 2.83, 17.45], [-0.84, 4.79, 17.82], [-0.96, 1.7, 19.11], [-2.59, 5.96, 19.3], [-12.93, 5.47, 7.26], [-11.21, 0.85, 8.01], [-12.94, 2.87, 9.05], [-11.22, 4.8, 9.27], [-11.21, 1.59, 10.56], [-12.94, 5.93, 10.89], [-11.22, 4.04, 11.71], [-12.94, 2.31, 12.4], [-11.22, 0.4, 13.19], [-12.94, 4.75, 13.53], [-12.94, 1.59, 14.87], [-11.22, 3.57, 15.21], [-12.94, 5.47, 15.99], [-11.21, 0.85, 16.65], [-12.9, 2.76, 17.62], [-11.22, 4.75, 17.81], [-11.05, 1.46, 19.06], [-12.91, 5.99, 19.35], [-5.35, 3.59, 31.14], [-3.97, 4.71, 30.66], [-5.35, 1.68, 30.62], [-5.35, 6.0, 30.24], [-3.97, 4.36, 28.85], [-5.35, 5.55, 28.37], [-3.97, 2.38, 28.32], [-3.97, 0.41, 27.85], [-5.35, 5.07, 26.54], [-3.97, 6.26, 26.03], [-5.35, 3.09, 26.03], [-5.36, 1.12, 25.54], [-3.98, 5.78, 24.21], [-5.36, 0.66, 23.72], [-3.97, 3.82, 23.72], [-3.96, 1.85, 23.29], [-5.32, 0.18, 21.89], [-3.95, 1.35, 21.41], [-5.32, 4.53, 21.27], [-5.26, 2.53, 20.74], [-8.11, 3.59, 31.14], [-6.73, 4.71, 30.66], [-8.11, 1.68, 30.62], [-8.11, 6.0, 30.24], [-6.74, 4.36, 28.85], [-8.12, 5.55, 28.37], [-6.74, 2.38, 28.32], [-6.74, 0.41, 27.85], [-8.11, 5.07, 26.54], [-6.74, 6.26, 26.03], [-8.12, 3.09, 26.03], [-8.12, 1.12, 25.52], [-6.74, 5.8, 24.19], [-8.11, 0.67, 23.68], [-6.73, 3.83, 23.68], [-6.72, 1.87, 23.2], [-8.09, 0.2, 21.84], [-6.69, 1.37, 21.3], [-8.08, 4.54, 21.24], [-8.08, 2.55, 20.75], [-10.87, 3.59, 31.14], [-9.49, 4.71, 30.66], [-10.87, 1.68, 30.62], [-10.87, 6.0, 30.24], [-9.5, 4.36, 28.85], [-10.88, 5.55, 28.37], [-9.5, 2.38, 28.32], [-9.5, 0.41, 27.85], [-10.88, 5.07, 26.54], [-9.5, 6.26, 26.03], [-10.88, 3.09, 26.03], [-10.88, 1.12, 25.52], [-9.5, 5.81, 24.18], [-10.88, 0.67, 23.68], [-9.5, 3.84, 23.67], [-9.5, 1.88, 23.18], [-10.9, 0.2, 21.84], [-9.5, 1.37, 21.27], [-10.91, 4.54, 21.24], [-10.91, 2.55, 20.75], [-13.63, 3.59, 31.14], [-12.25, 4.71, 30.66], [-13.64, 1.68, 30.62], [-13.63, 6.0, 30.24], [-12.26, 4.36, 28.85], [-13.64, 5.55, 28.37], [-12.26, 2.38, 28.32], [-12.26, 0.41, 27.85], [-13.64, 5.07, 26.54], [-12.26, 6.26, 26.03], [-13.64, 3.09, 26.03], [-13.63, 1.12, 25.53], [-12.25, 5.8, 24.19], [-13.64, 0.66, 23.71], [-12.26, 3.83, 23.68], [-12.27, 1.87, 23.2], [-13.67, 0.18, 21.89], [-12.3, 1.37, 21.3], [-13.68, 4.53, 21.27], [-13.73, 2.53, 20.74], [-2.59, 3.59, 31.14], [-1.21, 4.71, 30.66], [-2.59, 1.68, 30.62], [-2.59, 6.0, 30.24], [-1.21, 4.36, 28.85], [-2.59, 5.55, 28.37], [-1.21, 2.38, 28.32], [-1.21, 0.41, 27.85], [-2.59, 5.07, 26.54], [-1.21, 6.26, 26.03], [-2.59, 3.09, 26.03], [-2.59, 1.12, 25.55], [-1.2, 5.78, 24.2], [-2.59, 0.65, 23.74], [-1.22, 3.82, 23.72], [-1.23, 1.85, 23.29], [-2.59, 0.15, 21.92], [-1.24, 1.35, 21.41], [-2.59, 4.51, 21.28], [-2.59, 2.51, 20.6]], "relaxed_positions_A": [[-9.48, 5.47, 7.26], [-7.76, 0.85, 8.01], [-9.49, 2.87, 9.05], [-7.76, 4.8, 9.27], [-7.76, 1.59, 10.56], [-9.49, 5.93, 10.89], [-7.76, 4.04, 11.71], [-9.49, 2.31, 12.4], [-7.77, 0.4, 13.19], [-9.49, 4.75, 13.53], [-9.49, 1.58, 14.85], [-7.76, 3.57, 15.21], [-9.49, 5.45, 15.99], [-7.76, 0.84, 16.64], [-9.49, 2.77, 17.42], [-7.77, 4.73, 17.8], [-7.91, 1.47, 19.06], [-9.49, 5.76, 19.42], [-6.03, 5.47, 7.26], [-4.31, 0.85, 8.01], [-6.04, 2.87, 9.05], [-4.31, 4.8, 9.27], [-4.31, 1.59, 10.56], [-6.04, 5.93, 10.89], [-4.31, 4.04, 11.71], [-6.04, 2.31, 12.4], [-4.31, 0.4, 13.19], [-6.04, 4.75, 13.53], [-6.03, 1.59, 14.87], [-4.32, 3.58, 15.2], [-6.03, 5.46, 16.0], [-4.32, 0.89, 16.67], [-6.06, 2.77, 17.52], [-4.34, 4.81, 17.86], [-4.21, 1.71, 19.1], [-6.1, 6.01, 19.36], [-2.58, 5.47, 7.26], [-0.85, 0.85, 8.01], [-2.59, 2.87, 9.05], [-0.86, 4.8, 9.27], [-0.86, 1.59, 10.56], [-2.59, 5.93, 10.89], [-0.86, 4.04, 11.71], [-2.59, 2.31, 12.4], [-0.86, 0.4, 13.19], [-2.59, 4.75, 13.53], [-2.59, 1.61, 14.87], [-0.86, 3.58, 15.2], [-2.59, 5.48, 16.02], [-0.86, 0.89, 16.67], [-2.59, 2.84, 17.41], [-0.84, 4.81, 17.86], [-0.97, 1.71, 19.1], [-2.59, 6.01, 19.34], [-12.93, 5.47, 7.26], [-11.21, 0.85, 8.01], [-12.94, 2.87, 9.05], [-11.22, 4.8, 9.27], [-11.21, 1.59, 10.56], [-12.94, 5.93, 10.89], [-11.22, 4.04, 11.71], [-12.94, 2.31, 12.4], [-11.22, 0.4, 13.19], [-12.94, 4.75, 13.53], [-12.95, 1.59, 14.87], [-11.22, 3.57, 15.21], [-12.95, 5.46, 16.0], [-11.22, 0.84, 16.64], [-12.92, 2.77, 17.52], [-11.21, 4.73, 17.8], [-11.07, 1.47, 19.06], [-12.89, 6.01, 19.36], [-5.35, 3.56, 31.16], [-3.97, 4.68, 30.68], [-5.35, 1.65, 30.64], [-5.35, 5.98, 30.26], [-3.97, 4.33, 28.87], [-5.35, 5.53, 28.4], [-3.97, 2.35, 28.34], [-3.97, 0.38, 27.87], [-5.35, 5.04, 26.56], [-3.97, 6.23, 26.05], [-5.35, 3.07, 26.05], [-5.36, 1.1, 25.56], [-3.98, 5.74, 24.23], [-5.35, 0.62, 23.73], [-3.97, 3.77, 23.74], [-3.96, 1.82, 23.29], [-5.32, 0.12, 21.91], [-3.94, 1.29, 21.41], [-5.31, 4.48, 21.31], [-5.26, 2.48, 20.76], [-8.11, 3.56, 31.16], [-6.73, 4.68, 30.68], [-8.11, 1.65, 30.64], [-8.11, 5.98, 30.26], [-6.73, 4.33, 28.87], [-8.11, 5.53, 28.4], [-6.73, 2.35, 28.34], [-6.73, 0.38, 27.87], [-8.11, 5.04, 26.56], [-6.73, 6.23, 26.05], [-8.11, 3.07, 26.05], [-8.12, 1.11, 25.54], [-6.74, 5.76, 24.22], [-8.11, 0.64, 23.7], [-6.73, 3.79, 23.71], [-6.72, 1.83, 23.22], [-8.09, 0.15, 21.87], [-6.7, 1.31, 21.32], [-8.09, 4.5, 21.29], [-8.07, 2.51, 20.78], [-10.87, 3.56, 31.16], [-9.49, 4.68, 30.68], [-10.87, 1.65, 30.64], [-10.87, 5.98, 30.26], [-9.49, 4.33, 28.87], [-10.87, 5.53, 28.4], [-9.49, 2.35, 28.34], [-9.49, 0.38, 27.87], [-10.87, 5.04, 26.56], [-9.49, 6.23, 26.05], [-10.87, 3.07, 26.05], [-10.87, 1.11, 25.54], [-9.49, 5.76, 24.21], [-10.88, 0.64, 23.7], [-9.49, 3.79, 23.7], [-9.49, 1.84, 23.19], [-10.9, 0.15, 21.87], [-9.49, 1.32, 21.28], [-10.9, 4.5, 21.29], [-10.92, 2.51, 20.78], [-13.63, 3.56, 31.16], [-12.25, 4.68, 30.68], [-13.63, 1.65, 30.64], [-13.63, 5.98, 30.26], [-12.26, 4.33, 28.87], [-13.64, 5.53, 28.4], [-12.26, 2.35, 28.34], [-12.26, 0.38, 27.87], [-13.63, 5.04, 26.56], [-12.26, 6.23, 26.05], [-13.64, 3.07, 26.05], [-13.63, 1.1, 25.56], [-12.25, 5.76, 24.22], [-13.64, 0.62, 23.73], [-12.26, 3.79, 23.71], [-12.27, 1.83, 23.22], [-13.67, 0.12, 21.91], [-12.29, 1.31, 21.32], [-13.68, 4.48, 21.31], [-13.73, 2.48, 20.76], [-2.59, 3.56, 31.16], [-1.21, 4.68, 30.68], [-2.59, 1.65, 30.64], [-2.59, 5.98, 30.26], [-1.21, 4.33, 28.87], [-2.59, 5.53, 28.4], [-1.21, 2.35, 28.34], [-1.21, 0.38, 27.87], [-2.59, 5.04, 26.56], [-1.21, 6.23, 26.05], [-2.59, 3.07, 26.05], [-2.59, 1.1, 25.57], [-1.2, 5.74, 24.23], [-2.59, 0.61, 23.76], [-1.21, 3.77, 23.74], [-1.22, 1.82, 23.29], [-2.59, 0.09, 21.95], [-1.24, 1.29, 21.41], [-2.59, 4.48, 21.31], [-2.59, 2.5, 20.61]], "largest_force_eV_per_A": 0.055}, "run_times": ["structure search with the learned potential PET-MAD and D3 (172 atoms): 374 s on 16 vCPUs (AMD EPYC).", "r²SCAN+rVV10 relaxation of a slab in our DFT code, 5 runs (72 to 172 atoms): 208 to 2,130 s each on 16 vCPUs (AMD EPYC, Intel Xeon).", "r²SCAN+rVV10 single point of a slab in our DFT code, 5 runs (72 to 172 atoms): 92 to 748 s each on 16 vCPUs (Intel Xeon)."]}